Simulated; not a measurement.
{"formula": "AgBiCr4O14", "space_group": "I4", "property": "Seebeck coefficient against doping and temperature", "of": {"carriers": "holes"}, "method": {"name": "Boltzmann equation at a constant relaxation time, on HSE06's bands with spin–orbit coupling, as our own script fitted them to its levels and r²SCAN's", "program": "The DFT code and BoltzTraP2 26.3.1"}, "notes": ["BoltzTraP2 interpolated the bands from 28 k-points that symmetry leaves distinct, and misses further points near the edges by about 3 meV.", "Each mass is that of one parabolic band with as many holes and the same conductivity or Seebeck coefficient.", "The values without an axis are for grains of all orientations side by side.", "While one sign of carrier conducts, the coefficient depends on how the relaxation time changes with energy, and not on its length. The second set of values has scattering in proportion to the density of states, which in doped crystals missed measurements by more, nearly always falling short, and sometimes had the wrong sign.", "Doping only moves the Fermi level in the static crystal's bands, which is crude at 10²¹ per cm³. Phonon drag and polarons are left out, and whether the crystal can be so doped or so heated isn't calculated.", "The remaining notes are on the crystal's structure and ground state.", "With spin–orbit coupling a gap in r²SCAN is usually too narrow, so it needn't be nearer the real one than the gap without."], "caution": "Some of these results are doubtful; see the notes after them.", "structure": {"cell": {"a": 8.537, "c": 8.056}, "sites": [["Ag", "2a", 0, 0, -0.0075], ["Bi", "2a", 0, 0, 0.4107], ["Cr", "8c", 0.1205, 0.3379, 0.7104], ["O", "4b", 0, 0.5, 0.1861], ["O", "8c", 0.0724, 0.246, 0.8743], ["O", "8c", 0.0991, 0.2256, 0.5491], ["O", "8c", 0.1031, 0.8015, 0.2227]], "relaxed_in": "r²SCAN", "starting_structure": "a measured one from the Crystallography Open Database"}, "values": {"net_doping_per_cm3": [1e+18, 1e+19, 1e+20, 1e+21], "seebeck_coefficient_microvolt_per_K": {"300 K": [765, 567, 367, 159], "600 K": [784, 586, 387, 183], "900 K": [812, 614, 415, 215]}, "seebeck_coefficient_with_scattering_by_density_of_states_microvolt_per_K": {"300 K": [779, 581, 382, 176], "600 K": [807, 609, 410, 208], "900 K": [838, 640, 442, 243]}, "seebeck_coefficient_by_axis_microvolt_per_K": {"a": {"300 K": [750, 552, 353, 143], "600 K": [779, 580, 382, 178], "900 K": [814, 616, 418, 220]}, "c": {"300 K": [792, 593, 394, 184], "600 K": [793, 595, 395, 189], "900 K": [809, 610, 412, 209]}}, "conductivity_over_relaxation_time_1e18_per_ohm_m_s": {"300 K": [0.0005, 0.005, 0.05, 0.44], "600 K": [0.00028, 0.0028, 0.028, 0.25], "900 K": [0.0002, 0.002, 0.02, 0.18]}, "conductivity_over_relaxation_time_by_axis_1e18_per_ohm_m_s": {"a": {"300 K": [0.00049, 0.0049, 0.048, 0.41], "600 K": [0.00025, 0.0025, 0.025, 0.22], "900 K": [0.00018, 0.0018, 0.017, 0.16]}, "c": {"300 K": [0.00054, 0.0054, 0.053, 0.51], "600 K": [0.00035, 0.0035, 0.034, 0.32], "900 K": [0.00025, 0.0025, 0.025, 0.23]}}, "fermi_level_below_the_valence_band_top_eV": {"300 K": [-0.21, -0.15, -0.09, -0.02], "600 K": [-0.43, -0.31, -0.19, -0.07], "900 K": [-0.67, -0.49, -0.31, -0.12]}, "conductivity_mass_in_electron_masses": {"300 K": [56, 56, 57, 64], "600 K": [100, 100, 100, 110], "900 K": [140, 140, 140, 150]}, "seebeck_mass_in_electron_masses": {"300 K": [8.2, 8.2, 8.1, 6.6], "600 K": [4.8, 4.8, 4.7, 4.1], "900 K": [3.9, 3.9, 3.9, 3.6]}, "highest_power_factor_over_relaxation_time_1e10_W_per_m_K2_s": {"300 K": 1.2, "600 K": 0.85, "900 K": 0.84}, "doping_at_that_power_factor_per_cm3": {"300 K": 6e+20, "600 K": 8e+20, "900 K": 1e+21}, "seebeck_coefficient_at_that_power_factor_microvolt_per_K": {"300 K": 206, "600 K": 204, "900 K": 215}, "gap_of_these_bands_eV": 2.99}, "ground_state": {"method": "r²SCAN", "program": "dft", "energy_above_hull_meV_per_atom": 0, "magnetic_order": "none"}, "notes_on_the_results": {"notes": ["The holes are so heavy that they may hop rather than move in bands, which the calculation assumes.", "The bands are r²SCAN's, corrected by a fit to HSE06's own levels at 29 k-points. Near the edges the fit misses a point that is left out of it by about 5 meV, on average.", "The bands have a gap of 2.99 eV, against a gap of 1.90 eV in r²SCAN with spin–orbit coupling.", "Within 0.3 eV of their top, the valence bands have maxima at the zone-boundary point k = (0.5, 0, 0.5) (one valley), at a point near k = (0.45, 0.05, 0) (one valley, with one spin, 0.14 eV lower), at Γ (one valley, with one spin, 0.18 eV lower), at the zone-boundary point k = (1, 0, 0) (one valley, with one spin, 0.27 eV lower) and further off at other points. Here k is in the reciprocal axes of the conventional cell. Valleys with a barrier of under 15 meV between them count as one. Where the coupling parts the spins, a valley that is named for a point may lie beside it.", "The highest power factor is sought among the dopings of 10¹⁷ to 10²¹ per cm³ that give the coefficient the carriers' own sign, and leave the Fermi level within 0.5 eV of the gap. At 900 K it is still rising at one of those limits.", "The remaining notes are on the crystal's structure and ground state.", "Without spin–orbit coupling, a wide gap in r²SCAN of an oxide of Bi is typically within about 10% of the measured edge of absorption."], "on_the_method": {"known_error": "In our only tests with gaps over 1 eV in r²SCAN, on three oxides and TiCoSb, whose gaps reach 2.2 eV, it fell short of all 14 measured coefficients, typically by a third."}}, "run_times": {"this_property": ["r²SCAN+SOC single point with band energies, 4 runs (20 atoms, 32 k-points): from 21 s (bands at 7 k-points) to 56 s (bands at 44 k-points) on 16 vCPUs (AMD EPYC), summing to 2.3 min.", "Gaussian-process model of a hybrid's correction to the bands, 3 runs: 1 s each on 4 vCPUs, summing to 3 s.", "HSE06+SOC single point with band energies, 3 runs (20 atoms, 16 k-points, light settings): from 2.4 min (bands at 6 k-points) to 3.9 min (bands at 9 k-points) on 32 vCPUs (AMD EPYC), summing to 9.4 min.", "BoltzTraP2, band interpolation and Boltzmann transport (20 atoms, 40 bands, 28 irreducible k-points): 8 s on 4 vCPUs (AMD EPYC).", "BoltzTraP2, band interpolation and search for valleys (20 atoms, 40 bands, 28 irreducible k-points): 2 s on 4 vCPUs (AMD EPYC).", "Together these used 5.7 vCPU-hours."]}}